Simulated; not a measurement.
{"formula": "Sb2S3", "space_group": "R-3m", "property": "lattice thermal conductivity", "of": {"temperature_K": 300}, "method": {"name": "harmonic phonons by finite displacements in r²SCAN+rVV10", "program": "Our DFT code for the forces and phonopy 4.13 for the interpolation, with our own scripts for the force constants and sums", "known_error": "In our tests of r²SCAN, 11 of 136 crystals with a measured structure had an imaginary mode, and in 7 crystals whose lowest mode was at 20i to 73i cm⁻¹, VASP's lay within 9 cm⁻¹ of it."}, "notes": ["Wavevectors q are in the reciprocal axes of the conventional cell.", "The values leave out spin–orbit coupling.", "The remaining notes are on the crystal's structure and ground state.", "Without spin–orbit coupling, a narrow gap in r²SCAN+rVV10 of a compound of Sb, Te, Hg or Tl can be too wide as well as too narrow."], "caution": "Some of these results are doubtful; see the notes after them.", "values": {"conductivity_W_per_m_K": null}, "structure": {"cell": {"a": 3.891, "c": 27.869}, "sites": [["Sb", "6c", 0, 0, 0.3983], ["S", "3a", 0, 0, 0], ["S", "6c", 0, 0, 0.2172]], "relaxed_in": "r²SCAN+rVV10", "starting_structure": "a calculated one from the Alexandria database"}, "ground_state": {"method": "r²SCAN+rVV10", "program": "our DFT code", "energy_above_hull_meV_per_atom": 76, "magnetic_order": "none"}, "notes_on_the_results": {"notes": ["No conductivity was calculated, since the Boltzmann equation needs every phonon to be real.", "There are imaginary modes at 2 of the 4 wavevectors that were calculated. The lowest calculated mode is 56i cm⁻¹ at q = (0, 1/2, 1). It has 68% of its kinetic energy on Sb and 32% on S. S moves furthest. So the crystal would distort at 0 K, unless zero-point motion prevents it. Heat can make such a structure stable, which harmonic phonons can't show.", "The remaining notes are on the crystal's structure and ground state.", "The crystal lies 76 meV per atom above another structure of this formula, one from the Materials Project in space group Pnma, whose strongest bonds, judged by their lengths, form chains."]}, "run_times": {"this_property": ["Our DFT code, r²SCAN+rVV10 single point (5 atoms, 512 k-points): 9 s on 4 vCPUs (AMD EPYC).", "Our DFT code, r²SCAN+rVV10 single point, 21 runs: from 9 s (5 atoms, 512 k-points) to 17 s (10 atoms, 256 k-points) on 16 vCPUs, summing to 4.8 min.", "Our DFT code, r²SCAN DFPT permittivity and Born charges with their ground state (5 atoms, 432 k-points, further k-points of its own for the field's response): 28 s on 16 vCPUs (AMD EPYC).", "phonopy, phonon spectrum and thermal properties from given force constants (5 atoms): 2 s on 4 vCPUs (AMD EPYC).", "phonopy, phonon density of states from given force constants (5 atoms): 1 s on 4 vCPUs (AMD EPYC).", "Together these used 85 vCPU-minutes."]}}